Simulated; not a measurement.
{"formula": "SrO", "space_group": "Fm-3m", "property": "a first look at the mean thermal expansion and, from orthorhombic up, each axis's", "method": {"name": "quasi-harmonic phonons in a learned potential, starting from the crystal as relaxed in r²SCAN", "program": "the learned potential PET-MAD", "settings": {"potential": "PET-MAD"}, "run_in": "PET-MAD", "by_quantity": ["bulk modulus: PET-MAD, Reuss's bound at 300 K, on a structure that the potential relaxed and DFT didn't", "Grüneisen parameter, linear thermal expansion: PET-MAD, quasi-harmonic to first order, on a structure that the potential relaxed and DFT didn't, at 300 K", "heat capacity: PET-MAD, quasi-harmonic to first order, at constant pressure, on a structure that the potential relaxed and DFT didn't, at 300 K", "mean linear thermal expansion: PET-MAD, quasi-harmonic to first order, on a structure that the potential relaxed and DFT didn't"], "in_general": "The potential, not DFT, relaxes the crystal, whose phonons are calculated with it pulled and pushed. Grüneisen's relation gives the expansion, at the volume of 0 K. A potential's phonons can change erratically with strain. Which axis expands most is often wrong. The potential gives the forces and stresses. Our own scripts relax the crystal and take its compliance and force constants by finite differences, phonopy interpolates those, and the scripts sum over the modes.", "caveats": ["This first-order formula was chosen here over the full quasi-harmonic one because it matched measured expansions better, and this crystal may have been among those compared."]}, "values": {"mean_linear_thermal_expansion_at_300_K_by_a_learned_potential_in_10⁻⁶/K": 12.0, "mean_linear_thermal_expansion_from_300_to_1000_K_by_a_learned_potential_in_10⁻⁶/K": 12.8, "mean_Grüneisen_parameter_at_300_K_by_a_learned_potential": 1.5, "thermal_pressure_coefficient_at_300_K_by_a_learned_potential_in_MPa/K": 3.23, "Reuss_bulk_modulus_at_300_K_by_a_learned_potential_in_GPa": "88.3 (and 91.4 at 0 K without vibrations)", "heat_capacity_at_constant_pressure_at_300_K_by_a_learned_potential_in_J/(K·mol_of_atoms)": 22.9, "thermal_expansion_along_a_at_300_K_by_a_learned_potential_in_10⁻⁶/K": 12.0, "thermal_expansion_along_b_at_300_K_by_a_learned_potential_in_10⁻⁶/K": 12.0, "thermal_expansion_along_c_at_300_K_by_a_learned_potential_in_10⁻⁶/K": 12.0}, "structure": {"cell": {"a": 5.16}, "sites": [["Sr", "4a", 0, 0, 0], ["O", "4b", 0.5, 0.5, 0.5]], "relaxed_in": "r²SCAN", "starting_structure": "a measured one from the Crystallography Open Database"}, "notes_on_the_results": {"notes": ["Thermal expansion, quasi-harmonic to first order, in the learned potential PET-MAD, which learned r²SCAN. The potential itself relaxed the crystal, to 17.22 Å³ per atom, and every value here is for that structure, which DFT didn't relax. The phonons are on a dense mesh, with the crystal pulled and pushed a little. It leaves out electrons, spins, defects, melting and other changes of phase, and any anharmonicity beyond the modes' shift with strain.", "At 300 K the mean linear coefficient is 12.0 × 10⁻⁶/K. The mean coefficient is 6.6 at 100 K, 10.7 at 200 K, 12.5 at 400 K, 12.7 at 500 K, 13.0 at 700 K, 13.1 at 1000 K and 13.1 at 1300 K, and averages 12.8 from 300 to 1000 K. The modes and the stiffness are kept as at 0 K, so a real crystal's coefficient usually rises further when hot.", "At 300 K the coefficient is the mean Grüneisen parameter, 1.50, times the heat capacity, 2.16 J/(K cm³), over three times the bulk modulus, 90.0 GPa by Reuss's bound, all at the volume that zero-point motion gives at 0 K. The first two multiply to the thermal pressure coefficient, by which the pressure rises at fixed volume: 3.23 MPa/K.", "The lower half of the modes, at 136 cm⁻¹ on average and with 96% of their kinetic energy on Sr, have a Grüneisen parameter of 1.34, and add 5.7 × 10⁻⁶/K to the mean coefficient. For the upper half (300 cm⁻¹, 96% on O) those are 1.68 and 6.3.", "Zero-point motion changes the static crystal's volume by +0.61%, and warming to 300 K by a further +0.70%. That takes the bulk modulus from the static crystal's 91.4 GPa to 88.3. The heat capacity at 300 K is 22.5 J/(K·mol of atoms) at constant volume, and 22.9 at constant pressure."]}, "run_times": {"this_calculation": ["The learned potential PET-MAD, relaxation (2 atoms): 14 s on 4 vCPUs (AMD EPYC).", "The learned potential PET-MAD, relaxation, and quasi-harmonic phonons in supercells (2-atom unit cell): 33 s on 4 vCPUs (AMD EPYC).", "Together these used 3.1 vCPU-minutes."]}}